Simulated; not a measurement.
{"formula": "Ni6Ge2Sb", "space_group": "P-62m", "property": "optical response and colour of a metal", "method": {"name": "r²SCAN", "program": "dft", "known_error": "In our tests on 21 metals, its reflectance near 633 nm missed the measured one by 4 percentage points in the median, but by 19 to 28 in copper, TiN and AuAl₂, and in an earlier test by 38 in VN."}, "notes": ["The spectrum is that of independent particles, without local fields or spin–orbit coupling. The free electrons' damping isn't calculated, but taken as 0.1 eV. The transitions between bands are smeared by 0.1 eV, and their lifetimes, which would smooth peaks and dips, are left out.", "A reflectance is a flat surface's at normal incidence, and the colour is that of its mirror reflection in daylight. They and ε are means over polarisations. The film is free-standing and has that mean ε, and the sunlight is AM1.5G. The sphere is far smaller than the wavelength, and a value for a range is a mean over photon energy.", "The lowest plasmon is taken as the first energy at which ε₁ rises through zero with an ε₂ under 2, or under 5 if that zero is sharp. The strongest peak of energy loss can lie far higher. Over 8 eV ε₁ often grazes zero, so the plasmon can be many eV wide, and another zero could have counted. Its energy hasn't been tested against measurement."], "values": {"unscreened_plasma_energy_of_free_electrons_eV": 4.08, "least_unscreened_plasma_energy_over_polarisations_eV": 3.95, "polarisation_of_plasmon_and_onset": "none, as they are those of the mean ε", "lowest_plasmon_eV": 19.92, "interband_onset_eV": null, "reflectance_percent": {"450 nm": 39, "550 nm": 52, "633 nm": 57, "650 nm": 58}, "permittivity_at_633_nm": {"ε1": -4.9, "ε2": 17}, "interband_ε2": {"0.5 eV": 68, "0.75 eV": 34, "1 eV": 27, "1.25 eV": 32, "1.5 eV": 29, "2 eV": 16, "3 eV": 9.6, "5 eV": 9.2}, "plasmonic_quality_−ε1/ε2_at_633_nm": 0.28, "colour_CIELAB": {"L*": 77, "a*": 1, "b*": 14, "C*": 14}, "sunlight_absorbed_by_an_opaque_piece_percent": 43, "daylight_through_a_10_nm_film_percent": 32, "width_of_hyperbolic_range_eV": 0.0, "absorption_of_a_small_sphere_in_water_um2_per_um3": {"400 to 700 nm": 20, "700 to 1350 nm": 5.0}, "mean_interband_ε2_from_800_to_2500_nm": 34}, "structure": {"cell": {"a": 6.651, "c": 2.956}, "sites": [["Ni", "3f", 0.3062, 0, 0], ["Ni", "3g", 0.6198, 0, 0.5], ["Ge", "2c", "1/3", "2/3", 0], ["Sb", "1b", 0, 0, 0.5]], "relaxed_in": "r²SCAN", "starting_structure": "a guess, made by putting other elements into another crystal's structure, and relaxing or resizing it with learned potentials"}, "ground_state": {"method": "r²SCAN", "program": "dft", "energy_above_hull_meV_per_atom": 115, "magnetic_order": "none"}, "notes_on_the_results": {"notes": ["The free electrons' plasma energy is 4.08 eV (3.9 across c and 4.3 along c). The mean ε₁ first rises through zero at 1.03 eV, but with an ε₂ of 29 that is too damped to count as a plasmon. The lowest zero that is sharp, or has little loss, is the plasmon at 19.92 eV.", "Up to 8 eV, the mean ε₂ of the transitions between bands has local peaks of 13 at 3.6 eV and 14 at 5.4 eV. It is already over 1 at 0.3 eV, the lowest energy that is looked at, so no onset is given. A clear window, in which it stays under 1 just above the plasmon, is looked for only where the plasmon lies under 5 eV.", "The absorption of a small sphere of it in water has no strong, clear peak between 0.5 and 5 eV, but rises to 40 μm² per μm³ by 5 eV. The sphere's plasmon needs ε₁ near −3.5 and a small ε₂.", "From 0.87 eV to 1.44 eV, ε₁ is negative for one polarisation and positive for another, and that is the widest of several such stretches. But to count as hyperbolic it has to be larger in size than ε₂ in both, and no such range is 0.05 eV wide. Within that stretch it comes nearest at 0.94 eV, where ε is −10 + 34i across c and 5.3 + 19i along c."]}, "run_times": {"this_property": ["r²SCAN single point with independent-particle optics (9 atoms, 735 k-points, 145 bands, k·p interpolation between the k-points): 1.8 min on 4 vCPUs (Intel Xeon)."]}}